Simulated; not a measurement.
{"formula": "KTlPuCl6", "space_group": "P-31c", "property": "a calculation that gave no result", "of": {"calculation": "the phonons' Boltzmann equation", "settings": {"functional": "r2SCAN", "temperature": 300, "grain": 100}}, "method": {"name": "the phonons' Boltzmann equation, for the crystal as relaxed in r²SCAN+rVV10", "program": "dft"}, "notes": ["The remaining notes are on the crystal's structure and ground state.", "A partly filled 5f shell has several states in r²SCAN, and a calculation can end in one that is up to 0.1 eV per atom above the lowest, with another gap and another ranking of the magnetic orders.", "r²SCAN puts the filled 5f levels of plutonium too high and the empty ones too low, so the real gap may be much wider than r²SCAN's, as it was by 1.5 to 2 eV in our tests of three dioxides.", "With spin–orbit coupling a gap in r²SCAN+rVV10 is usually too narrow, so it needn't be nearer the real one than the gap without.", "r²SCAN+rVV10 can choose the wrong magnetic order, or give one to a crystal that really has none."], "caution": "The crystal's structure or ground state is in some doubt; see the notes after the results.", "structure": {"cell": {"a": 7.663, "c": 11.675}, "sites": [["K", "2c", "1/3", "2/3", 0.25], ["Tl", "2b", 0, 0, 0], ["Pu", "2d", "2/3", "1/3", 0.25], ["Cl", "12i", 0.0496, 0.386, 0.6257]], "relaxed_in": "r²SCAN+rVV10", "starting_structure": "a calculated one from the Alexandria database"}, "ground_state": {"method": "r²SCAN+rVV10", "program": "dft", "energy_above_hull_meV_per_atom": 39, "magnetic_order": "ferromagnetic", "kind_of_order_is_decided_in_this_method": false}, "notes_on_the_results": {"notes": ["The conductivity isn't settled, since in 2 of the first 2 pairs of displaced supercells the electrons settled with other magnetic moments than the crystal's at rest.", "The remaining notes are on the crystal's structure and ground state.", "The ground state's moments on plutonium are the spins alone, without the orbital moments that spin–orbit coupling brings. The real moments on plutonium, and their order, may be quite different, or they may vanish.", "The magnetic order is undecided, since the lowest states are too close to rank with confidence.", "A distortion to a lower symmetry strains the crystal by up to 0.2% and shifts atoms by up to 0.07 Å, which is averaged out in the structure that is given.", "The magnetic order is in doubt, since the runs that ranked the orders may have filled the orbitals differently.", "The ground state's band edges weren't searched for again with spin–orbit coupling, so its gap with that may be too wide."]}, "run_times": {"this_calculation": ["Drawing of randomly displaced supercells: 2 s on 4 vCPUs (AMD EPYC).", "r²SCAN+rVV10 single point, with its SCF unconverged, 4 runs (spin-polarised): from 35 min to 77 min (both of those: 108 atoms, 4 k-points) on 16 vCPUs, summing to 3.6 h.", "r²SCAN+rVV10 single point, 4 runs (spin-polarised): from 55 min (180 atoms, 1 k-point) to 4.4 h (108 atoms, 4 k-points) on 32 vCPUs, summing to 8.1 h.", "Together these used 318 vCPU-hours."]}}